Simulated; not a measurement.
{"conductor": "Al3Zr (D023)", "grain_boundary": "asymmetric 85° boundary (3 2 -5)/(-2 1 -13)", "series": ["Asymmetric high-angle grain boundaries in Al3Zr (D023)"], "method_of_the_energies": "Plane-wave PAW DFT in our DFT code, at 0 K, without vibrations or spin–orbit coupling. The periodic cell has 224 atoms, and two boundaries about 15 Å apart, which an inversion makes alike. r²SCAN relaxed its atoms (to 0.015 eV/Å, on a coarser mesh, and without the program's test for saddles) and its third vector. The energies are single points on a mesh of 16 k-points in the whole zone, in a single layer along the normal, with a Gaussian smearing of 0.15 eV extrapolated to none, and with the search for lower electronic states on. Those in PBEsol and RPBE are on r²SCAN's structures, scaled evenly to each method's own bulk volume. The plane waves fade out smoothly around 450 eV in r²SCAN, 450 eV in PBEsol and 450 eV in RPBE. The boundary's energy is the excess over the perfect crystal, strained as each grain is, on the same k-points in the plane, so that much of their error cancels.", "method_of_the_resistance": "Landauer transmission at zero bias between two semi-infinite perfect crystals, from plane-wave PAW DFT in our DFT code, in r²SCAN, PBEsol and LAK (the meta-GGA of Lebeda, Aschebrock and Kümmel), all on one structure. The junction's potential comes from a slab of 340 atoms, with about 15 Å or more of each crystal, k-points that span 38 Å or more, a Gaussian smearing of 0.1 eV and no search for lower electronic states. Each crystal's potential comes from a bulk run of its own. The plane waves fade out smoothly around 300 eV in r²SCAN, 300 eV in PBEsol and 570 eV in LAK. The conductance per area, G, is averaged over the electrons' energies at 300 K, with the atoms at rest, and is summed over 50 inequivalent k-points in r²SCAN, on a fixed mesh of 12×8. With G₁ and G₂ the perfect crystals' ballistic conductances, the specific resistance is 1/G − (1/G₁ + 1/G₂)/2, a formula that takes the arriving electrons' directions to be randomised. 1 fΩ m² is 10⁻¹⁵ Ω m². The junction is one boundary of the periodic cell, cut midway to the next on each side, and not relaxed again. The program's second, refined self-consistent run was left out.", "structure_found_by": "Learned potentials only proposed the structures. 4 independent searches, and one more from their best, made 21,556 trials on the learned NEP89 and PET-MAD-XS, many with annealing, that varied the grains' slide and the boundary's number of atoms, and exchanged unlike atoms, at the crystal's own composition. The learned PET-MAD ranked the best, and another learned potential annealed the lowest again. r²SCAN relaxed 20 candidates, and this is the lowest that ended soundly, as the relaxation's mesh ranked them. No larger repeat was tried, and the search kept the boundary to a layer about 10 Å thick.", "tests": "These tests began from our usual meshes, which have a single layer of k-points along the normal. We tested one randomly drawn high-angle boundary in each of nine conductors, in r²SCAN. Grains about 1.7 times as thick changed the energy by at most 3%. Outside MoSi2, they changed the resistance by 4% in Cu and by under 2% in the rest. In six, 18 Å of each crystal in place of 11, and a finer sum over k-points, each changed the resistance by under 1%. MoSi2's changed by 7% with a longer slab and by 2% with a finer sum. Searches twice as long, from other seeds, changed the energy by at most 1.9% for eight boundaries in elemental metals and eight in compounds, but two of their resistances by 5 and 9%. For one boundary each in CoAl, RhAl, IrAl, NiSi and NiSi2, 22 Å of each crystal in place of 15 changed the resistance by at most 0.4%, though a crystal's potential had strayed by up to 0.5 eV. On 15 ordered grain boundaries in 11 conductors, 25 Å of each crystal in the slab changed the resistance by at most 0.5%. As a second code, SIESTA with TBtrans repeated 21 of our smaller general boundaries and faults in PBEsol, on the same structures and by the same formula. Of those, 9 had guests, and all were drawn at random. Our DFT code's whole resistance differed from SIESTA's by a median 0.9%, and by at most 19%.", "lab_check": "We found no usable measurement of the resistance of a boundary or fault in such a compound. On elemental metals' clean boundaries this method missed its lab check, as in earlier studies, since real polycrystals resisted up to several times as much. These energies haven't been compared with measurements.", "geometry": {"chosen": "At random, from the boundaries with unlike planes on the two sides that fit a small periodic cell, are turned by over 15° and lie over 10° from a symmetric one. It stands for a general boundary, but isn't a draw from a real film's.", "lower grain": {"plane": "(3 2 -5)", "along_x": "[-1 -1 -1]"}, "upper grain": {"plane": "(-2 1 -13)", "along_x": "[-1 -2 0]"}, "disorientation_deg": 85, "that_smallest_equivalent_rotation's_axis_from_the_boundary's_normal_deg": 32, "largest_strain_of_either_grain_in_the_plane_percent": 0.66, "r²SCAN_lattice_constants_A": [4.002, 4.002, 17.224]}, "doubts": ["Some of these results are doubtful; see the notes after them."], "energy_J_m2": {"r²SCAN": 1.22, "PBEsol": 1.23, "RPBE": 1.09}, "resistance": {"r²SCAN": {"specific_resistance_fOhm_m2": 2.96, "conductance_per_fOhm_m2": 0.1793, "perfect_crystal's_ballistic_conductance_per_fOhm_m2": {"lower grain": 0.424, "upper grain": 0.349}, "percent_of_channels_reflected": {"lower grain": 57.7, "upper grain": 48.5}, "percent_that_must_reflect_for_want_of_a_channel_at_the_same_wavevector_of_this_cell": {"lower grain": 21.0, "upper grain": 4.0}, "change_in_the_resistance_on_every_other_k_point_percent": 7.0}, "PBEsol": {"specific_resistance_fOhm_m2": 2.92, "conductance_per_fOhm_m2": 0.1812, "perfect_crystal's_ballistic_conductance_per_fOhm_m2": {"lower grain": 0.427, "upper grain": 0.349}, "percent_of_channels_reflected": {"lower grain": 57.5, "upper grain": 48.1}, "percent_that_must_reflect_for_want_of_a_channel_at_the_same_wavevector_of_this_cell": {"lower grain": 22.0, "upper grain": 4.0}, "change_in_the_resistance_on_every_other_k_point_percent": 7.8}, "LAK": {"specific_resistance_fOhm_m2": 2.96, "conductance_per_fOhm_m2": 0.1798, "perfect_crystal's_ballistic_conductance_per_fOhm_m2": {"lower grain": 0.424, "upper grain": 0.351}, "percent_of_channels_reflected": {"lower grain": 57.6, "upper grain": 48.7}, "percent_that_must_reflect_for_want_of_a_channel_at_the_same_wavevector_of_this_cell": {"lower grain": 20.0, "upper grain": 3.0}, "change_in_the_resistance_on_every_other_k_point_percent": 6.7}}, "its_range_across_methods_as_percent_of_their_mean": 1.6, "resistivity_that_one_such_boundary_across_a_line_every_10_nm_would_add_uOhm_cm": {"r²SCAN": 29.6, "PBEsol": 29.2, "LAK": 29.6}, "resistance_over_that_of_a_wall_that_scatters_every_electron_at_random": {"r²SCAN": 1.1, "PBEsol": 1.1, "LAK": 1.1}, "copper_by_the_same_methods": {"of": "the mean of six asymmetric high-angle grain boundaries", "specific_resistance_fOhm_m2": {"r²SCAN": 0.185, "PBEsol": 0.184, "LAK": 0.19}, "this_one's_over_that": {"r²SCAN": 16, "PBEsol": 16, "LAK": 16}}, "another_form_of_this_boundary": {"about": "In r²SCAN, the highest form on which one of the searches ended, as the relaxation's mesh ranked them.", "energy_J_m2": 1.27, "specific_resistance_fOhm_m2": 2.64}, "the_boundary": {"about": "In r²SCAN, against the perfect crystal with as many atoms. An atom is disturbed if its dozen or so nearest neighbours lie, as a root mean square, over 0.28 Å from their places on either side, where one of the wrong element counts as missing.", "repeat's_area_A2": 130.0, "excess_volume_A3_per_A2": 0.17, "disturbed_atoms_per_nm2": 34.6, "thickness_of_their_layer_A": 8.3, "change_in_pairs_within_3.51_A_per_nm2": {"Al–Al": -9.2, "Al–Zr": -4.6, "Zr–Zr": 2.3}, "shortest_distances_A": {"Al–Al": {"here": 2.52, "in_the_bulk": 2.83}, "Al–Zr": {"here": 2.72, "in_the_bulk": 2.83}, "Zr–Zr": {"here": 3.01, "in_the_bulk": 4.0}}, "roomiest_hole's_distance_to_its_atoms_A": {"here": 2.28, "in_the_bulk": 2.02}}, "structure": {"repeat_in_the_plane_A": [[9.0065, 0.0, 0.0], [-0.889, 14.4372, 0.0]], "lower_crystal": {"fills_the_heights_below_A": -0.049, "vectors_A": [[9.0065, 0.0, 0.0], [-0.889, 14.4372, 0.0], [0.0041, -5.5734, 1.0572]], "atoms_A": [["Zr", 2.568, 8.241, -2.212], ["Zr", -9.83, 7.472, -6.245], ["Al", 4.059, 7.219, 0.0], ["Al", 4.057, 10.005, -0.529], ["Al", -0.005, 6.967, -1.322], ["Al", -0.007, 9.753, -1.85], ["Al", -1.587, 7.983, -3.565], ["Al", -5.674, 7.73, -4.892]]}, "atoms_between_A": [["Al", 4.059, 7.219, 0.0], ["Zr", 6.421, 2.92, 0.116], ["Al", 8.131, 13.028, 0.234], ["Al", 1.567, 8.726, 0.385], ["Al", 4.058, 4.448, 0.567], ["Al", 6.524, 0.13, 0.667], ["Al", 8.125, 10.242, 0.766], ["Zr", 1.691, 5.959, 0.995], ["Al", 4.067, 1.67, 1.097], ["Zr", 5.547, 11.747, 1.112], ["Al", 8.126, 7.468, 1.323], ["Al", 1.604, 3.175, 1.501], ["Al", 3.19, 13.297, 1.548], ["Al", 5.668, 8.979, 1.707], ["Al", 8.11, 4.701, 1.889], ["Zr", 1.715, 0.385, 1.979], ["Al", 3.174, 10.484, 2.087], ["Zr", 5.535, 6.206, 2.247], ["Al", 8.115, 1.915, 2.331], ["Al", 0.717, 12.022, 2.516], ["Al", 3.169, 7.704, 2.665], ["Al", 7.26, 13.514, 2.777], ["Al", 5.595, 3.425, 2.836], ["Zr", 0.821, 9.243, 3.109], ["Al", 3.192, 4.924, 3.272], ["Zr", 5.544, 0.629, 3.282], ["Al", 7.256, 10.765, 3.392], ["Al", 0.702, 6.457, 3.626], ["Al", 4.718, 12.252, 3.75], ["Al", 3.165, 2.122, 3.818], ["Al", 7.253, 7.986, 3.976], ["Al", 2.294, 13.761, 4.168], ["Zr", 0.82, 3.697, 4.174], ["Zr", 4.659, 9.452, 4.314], ["Al", 0.637, 0.872, 4.451], ["Al", 7.226, 5.252, 4.497], ["Al", 2.303, 11.023, 4.744], ["Al", 7.294, 2.55, 4.874], ["Al", 4.764, 6.652, 5.017], ["Al", 6.397, 13.868, 5.235], ["Zr", -0.082, 12.579, 5.253], ["Al", 2.322, 8.219, 5.37], ["Zr", 4.612, 3.834, 5.599], ["Al", -0.158, 9.781, 5.76], ["Al", 6.326, 11.082, 5.908], ["Al", 2.273, 5.465, 5.997], ["Zr", -0.11, 7.033, 6.309], ["Al", 5.73, 1.151, 6.318], ["Zr", 3.836, 12.849, 6.377], ["Al", 2.413, 0.253, 6.553], ["Al", 6.371, 8.435, 6.58], ["Al", 2.057, 2.873, 6.713], ["Al", 8.6, 4.219, 6.726], ["Zr", 8.728, 1.252, 6.988], ["Al", 3.812, 10.057, 7.035], ["Al", 6.336, 5.605, 7.158], ["Al", 1.552, 11.508, 7.295], ["Al", 6.478, 12.869, 7.679], ["Zr", 3.852, 7.2, 7.732], ["Al", 1.514, 8.872, 7.891], ["Al", 4.058, 1.908, 8.087], ["Al", -0.103, 13.345, 8.247], ["Al", 1.33, 6.049, 8.501], ["Zr", 8.061, 10.479, 8.507], ["Zr", 6.737, 2.911, 8.513], ["Al", 2.481, 13.775, 8.824], ["Al", 5.39, 9.3, 8.912], ["Al", 6.015, 0.192, 9.023], ["Al", 0.584, 3.301, 9.066], ["Al", 7.183, 7.493, 9.08], ["Zr", 3.281, 4.222, 9.494], ["Zr", 4.356, 11.907, 9.682], ["Al", 8.696, 0.825, 9.761], ["Al", 1.586, 10.911, 9.815], ["Al", 5.934, 5.122, 9.96], ["Al", 2.372, 1.522, 10.192], ["Al", 0.449, 8.408, 10.197], ["Al", 7.031, 12.57, 10.398], ["Al", 3.295, 9.101, 10.467], ["Zr", -0.335, 5.657, 10.702], ["Al", 5.063, 2.323, 10.719], ["Zr", 0.676, 13.35, 10.965], ["Al", 2.422, 6.498, 10.979], ["Al", 6.153, 10.008, 11.211], ["Al", 7.765, 3.032, 11.237], ["Al", 3.367, 14.012, 11.454], ["Zr", 5.124, 7.221, 11.622], ["Al", -0.268, 10.651, 11.705], ["Al", 1.514, 3.729, 11.752], ["Zr", 6.904, 0.393, 11.88], ["Al", 4.196, 4.525, 12.248], ["Al", 2.519, 11.379, 12.254], ["Al", 7.812, 7.885, 12.299], ["Al", 0.616, 1.057, 12.495], ["Al", 5.167, 12.091, 12.653], ["Al", 6.881, 5.227, 12.823], ["Zr", 1.551, 8.584, 12.848], ["Zr", 3.335, 1.844, 12.92], ["Al", 7.849, 12.812, 13.227], ["Al", 4.255, 9.36, 13.303], ["Al", 0.63, 5.928, 13.367], ["Al", 6.015, 2.506, 13.526], ["Al", 1.56, 13.513, 13.76], ["Al", 3.338, 6.658, 13.885], ["Zr", 8.719, 3.295, 13.938], ["Zr", 6.948, 10.025, 13.969], ["Al", 4.255, 14.233, 14.247], ["Al", 0.663, 10.786, 14.432], ["Al", 6.007, 7.381, 14.46], ["Al", 2.412, 3.941, 14.564], ["Al", 7.83, 0.515, 14.752], ["Zr", 5.098, 4.735, 14.991], ["Al", -0.269, 8.09, 15.016], ["Zr", 3.371, 11.446, 15.041]], "upper_crystal": {"fills_the_heights_above_A": 15.172, "vectors_A": [[-9.0065, 0.0, 0.0], [0.889, -14.4372, 0.0], [-3.6023, 1.435, 1.064]], "atoms_A": [["Zr", 1.534, 8.586, 12.843], ["Zr", 1.549, 16.38, 2.293], ["Al", 0.631, 5.938, 13.42], ["Al", -0.269, 8.09, 15.016], ["Al", 0.636, 8.493, 9.962], ["Al", -0.264, 10.645, 11.558], ["Al", 1.54, 11.199, 9.304], ["Al", 1.544, 13.766, 5.832]]}}, "notes_on_the_results": {"doubts": ["In r²SCAN another form, within 0.05 J/m² of this one, resists 11% less."]}, "run_times": ["r²SCAN relaxation of the bulk, in our DFT code (8 atoms): 280 s on 16 vCPUs (Intel Xeon).", "r²SCAN relaxation of the two strained crystals, in our DFT code (8 atoms): 74 s on one H100.", "search for the boundary's low forms, on the learned potentials NEP89, PET-MAD-XS and PET-MAD, 5 runs: 5,639 to 5,701 s each on 32 vCPUs (AMD EPYC, Intel Xeon).", "anneals by molecular dynamics, and relaxations with a learned potential, and not DFT, 3 runs (224 to 240 atoms): 281 to 674 s each on one shared H100.", "r²SCAN relaxation of a form of the boundary, in our DFT code, 20 runs (224 to 248 atoms): 10 to 21 s each on one H100.", "r²SCAN single points of the grains' perfect crystals, in our DFT code, 2 runs (8 atoms): 8 to 24 s each on one H100.", "r²SCAN single point of the bicrystal, in our DFT code, 2 runs (224 to 240 atoms): 35 to 43 s each on one H100.", "PBEsol relaxation of the bulk, in our DFT code (8 atoms): 26 s on one H100.", "PBEsol single point of the bicrystal, in our DFT code (224 atoms): 23 s on one H100.", "PBEsol single points of the grains' perfect crystals, in our DFT code (8 atoms): 17 s on one H100.", "RPBE relaxation of the bulk, in our DFT code (8 atoms): 16 s on one H100.", "RPBE single point of the bicrystal, in our DFT code (224 atoms): 22 s on one H100.", "RPBE single points of the grains' perfect crystals, in our DFT code (8 atoms): 19 s on one H100.", "r²SCAN transmission in our DFT code, 2 runs (340 to 347 atoms): 116 to 134 s each on one H100.", "PBEsol transmission in our DFT code (340 atoms): 121 s on one H100.", "LAK transmission in our DFT code (340 atoms): 592 s on one H100."]}